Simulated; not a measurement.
{"material": "amorphous Hf₈₀Zr₁₁Al₉ oxide", "family": "amorphous high-κ oxides", "design": {"base": "Hf", "second": "Al", "second_percent": 9, "third": "Zr", "third_percent": 11, "fourth": null, "fourth_percent": 0, "nitrogen": 0}, "nominal_atomic_percent": {"Al": 3.05, "Hf": 27.07, "O": 66.16, "Zr": 3.72}, "method": "One cell of this glass, which learned potentials quenched from the melt and DFT then relaxed. One cell's values scatter about the glass's. Springs kept the hot anions from pairing. So fast a quench leaves more disorder than a real glass has, and the composition may really crystallise or unmix. VASP then calculated the cells in r²SCAN+rVV10 at one k-point, without spin. A cell counts as relaxed if no force is over 0.15 eV/Å. A learned potential proposes how the ions follow a strain or a field, and directions in which it slides are pinned. That can leave one cell's modulus a fifth too high. The moduli are Voigt's averages, an upper bound. Neighbours are counted within 1.32 times the cation's usual distance to its three nearest anions, and their means are over the cations. The mean bond length averages each kind of bond's median. The formation energy is from the elements' crystals and molecules, whose runs had their own cutoff and k-meshes, with no correction. The electrons' responses are plain r²SCAN's. The spectrum is of independent electrons on a finer mesh, with the empty bands raised by HSE06's shift. Tauc's line is fitted where α is 30,000 to 200,000 per cm, and no gap is given where it ends well below the cells' lowest transitions. The index is at 633 nm, from ε∞ in a finite field, with that spectrum's dispersion.", "check_against_measurements": {"summary": "Against measurements on dense films and bulk glasses of oxides and oxynitrides, this method's mean error, and its root-mean-square error in a change, were: density 1% low and 5% (45 cases); Young's modulus 18% low and 21% (29 cases); index 1% high and 3% (34 cases); dielectric constant κ 3% low and 37% (76 cases); Tauc gap 13% low and 23% (31 cases, and 1 with no value). Over amorphous materials of all sorts, they were 1% high and 2% for 50 bond lengths, and 1% high and 13% for 53 coordination numbers. No formation energy or thermal conductivity was compared.", "properties": {"density": {"bar": "met", "least_change_taken_as_resolved": "12%"}, "Young's modulus": {"bar": "missed, with an error in a change of 21% (23% among films), against a bar of 11% and 64% for predicting no change", "least_change_taken_as_resolved": "26%"}, "refractive index": {"bar": "missed, with an error in a change of 4.1% among films, against a bar of 3.5% and 19% for predicting no change", "least_change_taken_as_resolved": "7%"}, "dielectric constant κ": {"bar": "missed, with an error in a change of 37% (45% among films), against a bar of 15% and 90% for predicting no change", "least_change_taken_as_resolved": "57%"}, "Tauc gap": {"bar": "missed, with an error in a change of 23%, against a bar of 9% and 39% for predicting no change", "least_change_taken_as_resolved": "26%"}, "mean bond length": {"bar": "missed, with an error in a change of 2.7% among films, against a bar of 2% and 22% for predicting no change", "least_change_taken_as_resolved": "4%"}, "mean coordination number": {"bar": "missed, with an error in a change of 13% (15% among films), against a bar of 10% and 69% for predicting no change", "least_change_taken_as_resolved": "17%"}}}, "atoms_in_the_cell": {"Al": 4, "Hf": 27, "O": 66, "Zr": 3}, "density_g_per_cm3": 8.882, "mean_coordination": 6.559, "mean_bond_length_angstrom": 2.097, "formation_energy_ev_per_atom": -3.665, "failures": ["It gave no elastic constants. They came out unstable, which this method's noise can cause."], "structure_from_the_learned_potential": {"cubic_cell_side_angstrom": 10.555, "positions_angstrom": {"Al": [[0.665, 6.267, 5.976], [10.498, 10.504, 7.079], [10.051, 7.429, 3.405], [9.53, 9.884, 4.234]], "Hf": [[4.248, 7.389, 5.969], [7.356, 10.322, 0.389], [8.24, 5.252, 8.148], [0.823, 10.408, 0.107], [2.349, 8.202, 3.834], [1.85, 7.012, 0.619], [5.056, 5.558, 8.959], [7.241, 7.687, 2.426], [9.13, 4.962, 1.012], [9.144, 2.127, 9.272], [4.738, 5.2, 2.756], [2.052, 1.589, 8.085], [7.744, 1.448, 5.564], [7.91, 7.203, 5.775], [5.672, 0.838, 3.076], [1.451, 4.636, 2.913], [0.382, 3.2, 5.668], [6.414, 3.106, 0.619], [3.386, 3.724, 0.276], [1.053, 4.977, 8.996], [7.458, 4.304, 4.223], [2.136, 8.725, 8.186], [6.053, 8.7, 8.418], [5.912, 2.136, 8.218], [4.576, 8.674, 0.822], [4.771, 0.032, 6.081], [2.776, 1.8, 2.893]], "O": [[7.041, 6.42, 4.076], [0.533, 5.348, 0.483], [0.251, 4.991, 7.131], [6.836, 1.358, 1.582], [1.669, 10.317, 6.826], [9.059, 0.801, 3.48], [1.151, 0.662, 1.906], [2.237, 2.96, 6.429], [0.953, 7.044, 8.94], [3.68, 6.592, 4.177], [6.221, 9.512, 2.093], [0.314, 8.439, 0.5], [9.373, 0.468, 0.506], [0.032, 1.745, 7.234], [9.013, 6.539, 2.28], [6.401, 10.546, 4.757], [8.965, 3.084, 5.143], [0.935, 2.252, 3.941], [8.601, 6.183, 10.019], [2.941, 8.293, 10.058], [6.886, 4.08, 9.238], [4.781, 2.476, 9.982], [6.195, 0.059, 7.516], [9.856, 6.91, 5.09], [7.22, 1.52, 9.756], [8.45, 8.544, 3.886], [7.882, 9.296, 9.037], [3.84, 6.295, 7.488], [0.491, 1.582, 9.663], [2.915, 5.545, 9.854], [2.87, 8.331, 1.95], [7.857, 5.203, 6.132], [2.975, 5.441, 1.762], [3.753, 9.185, 4.849], [4.059, 8.987, 7.442], [9.709, 4.048, 9.146], [5.285, 7.45, 9.903], [8.169, 8.478, 0.803], [10.032, 3.978, 2.626], [2.235, 3.324, 9.142], [3.119, 3.812, 3.828], [4.656, 2.994, 2.035], [3.924, 0.336, 2.132], [7.114, 4.546, 2.123], [6.914, 2.393, 3.895], [5.361, 7.068, 1.992], [1.895, 3.065, 1.523], [8.995, 7.162, 7.596], [1.054, 6.715, 2.843], [0.429, 9.01, 3.786], [2.372, 10.524, 9.327], [1.902, 7.542, 6.077], [8.017, 2.193, 7.52], [5.524, 9.925, 10.086], [9.216, 10.297, 5.918], [5.459, 4.483, 4.593], [0.011, 9.529, 8.577], [6.141, 8.178, 6.208], [4.878, 3.928, 7.595], [8.745, 2.971, 0.692], [3.977, 1.396, 7.415], [4.047, 1.427, 4.553], [5.917, 2.16, 6.134], [5.131, 4.842, 0.436], [0.995, 4.95, 4.833], [6.598, 6.527, 8.072]], "Zr": [[9.369, 8.021, 9.564], [4.174, 3.259, 5.749], [10.037, 1.896, 2.189]]}}, "structure_relaxed_by_dft": {"cubic_cell_side_angstrom": 10.536, "positions_angstrom": {"Al": [[0.662, 6.255, 5.97], [10.491, 10.472, 7.059], [10.03, 7.425, 3.383], [9.507, 9.879, 4.221]], "Hf": [[4.279, 7.366, 5.939], [7.35, 10.308, 0.384], [8.204, 5.222, 8.132], [0.838, 10.365, 0.106], [2.337, 8.184, 3.84], [1.843, 6.996, 0.626], [5.036, 5.566, 8.961], [7.217, 7.675, 2.42], [9.102, 4.95, 1.009], [9.144, 2.114, 9.256], [4.716, 5.193, 2.753], [2.049, 1.584, 8.079], [7.722, 1.447, 5.569], [7.917, 7.2, 5.758], [5.667, 0.836, 3.07], [1.443, 4.625, 2.91], [0.377, 3.196, 5.668], [6.406, 3.095, 0.616], [3.367, 3.709, 0.278], [1.046, 4.973, 8.989], [7.455, 4.298, 4.211], [2.157, 8.688, 8.16], [6.045, 8.696, 8.405], [5.893, 2.127, 8.212], [4.56, 8.683, 0.837], [4.753, 0.033, 6.067], [2.774, 1.79, 2.886]], "O": [[7.016, 6.416, 4.074], [0.53, 5.329, 0.491], [0.256, 4.97, 7.119], [6.832, 1.357, 1.579], [1.683, 10.297, 6.808], [9.035, 0.812, 3.47], [1.161, 0.652, 1.903], [2.229, 2.944, 6.42], [0.954, 7.03, 8.927], [3.664, 6.569, 4.161], [6.219, 9.501, 2.094], [0.298, 8.409, 0.513], [9.37, 0.453, 0.491], [0.028, 1.73, 7.236], [8.989, 6.518, 2.286], [6.392, 10.528, 4.755], [8.951, 3.074, 5.138], [0.937, 2.262, 3.931], [8.585, 6.162, 9.995], [2.928, 8.287, 10.049], [6.857, 4.082, 9.238], [4.768, 2.463, 9.97], [6.196, 0.074, 7.493], [9.851, 6.908, 5.073], [7.209, 1.521, 9.736], [8.433, 8.536, 3.871], [7.876, 9.293, 9.014], [3.82, 6.328, 7.494], [0.512, 1.575, 9.662], [2.913, 5.537, 9.837], [2.86, 8.313, 1.951], [7.849, 5.195, 6.113], [2.959, 5.425, 1.752], [3.771, 9.153, 4.835], [4.069, 8.974, 7.419], [9.69, 4.037, 9.126], [5.268, 7.454, 9.886], [8.141, 8.448, 0.788], [10.008, 3.969, 2.62], [2.22, 3.319, 9.131], [3.115, 3.81, 3.819], [4.627, 2.965, 2.032], [3.919, 0.314, 2.115], [7.109, 4.538, 2.109], [6.894, 2.396, 3.89], [5.339, 7.06, 1.989], [1.873, 3.052, 1.516], [8.985, 7.136, 7.575], [1.051, 6.704, 2.839], [0.422, 9.005, 3.768], [2.386, 10.501, 9.307], [1.903, 7.532, 6.061], [8.0, 2.225, 7.511], [5.52, 9.922, 10.066], [9.198, 10.285, 5.907], [5.451, 4.482, 4.588], [0.029, 9.507, 8.563], [6.148, 8.174, 6.209], [4.86, 3.94, 7.59], [8.733, 2.956, 0.679], [3.973, 1.402, 7.406], [4.04, 1.418, 4.539], [5.9, 2.163, 6.123], [5.113, 4.824, 0.451], [0.979, 4.942, 4.824], [6.581, 6.52, 8.058]], "Zr": [[9.349, 8.0, 9.539], [4.166, 3.26, 5.743], [10.029, 1.896, 2.173]]}}, "run_times": ["melt and quench on the learned potential PET-MAD-S 1.6 (with VASP's single points, to correct its pressure), 6 runs (98 to 103 atoms): 5,572 to 10,737 s each on 4 vCPUs (AMD EPYC, Intel Xeon).", "r²SCAN+rVV10 relaxation in VASP, 6 runs (98 to 103 atoms): 286 to 463 s each on 16 vCPUs (AMD EPYC, Intel Xeon).", "r²SCAN response to a field in VASP, 4 runs (98 to 103 atoms): 1,055 to 2,575 s each on 16 vCPUs (AMD EPYC, Intel Xeon).", "r²SCAN+rVV10 force constants in VASP, 4 runs (98 to 103 atoms): 808 to 1,071 s each on 16 vCPUs (AMD EPYC).", "r²SCAN+rVV10 elastic constants in VASP, 5 runs (98 to 103 atoms): 805 to 1,424 s each on 16 vCPUs (AMD EPYC).", "HSE06 levels in VASP, 4 runs (98 to 103 atoms): 205 to 630 s each on 16 vCPUs (AMD EPYC).", "r²SCAN optical spectrum in VASP, 4 runs (98 to 103 atoms): 458 to 2,298 s each on 16 vCPUs (AMD EPYC, Intel Xeon).", "r²SCAN+rVV10 elastic constants in VASP, with no result: 928 s on 16 vCPUs (AMD EPYC)."]}